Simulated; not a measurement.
{"formula": "C8H8Cl2N4Pd", "space_group": "P-1", "property": "electric field gradients and quadrupole couplings", "method": {"name": "r²SCAN+rVV10", "program": "dft", "known_error": "In our tests on 74 crystals, 83 quadrupole couplings of various elements lay typically 10% from the measured ones, and within 25% four times in five, though small ones can be far off."}, "notes": ["The gradients are for atoms at rest. Vzz is the tensor's principal value of largest size. A coupling is the size of eQVzz/h, for the isotope's tabulated quadrupole moment Q (Stone, IAEA, INDC(NDS)-0833, 2021). A site's number counts its element's sites in the structure's order.", "Our tests had no ²H, and no ¹⁴N in a molecule. Where water or a CH₃, NH₃ or NH₄ group turns, a measured coupling is an average, and can be far smaller.", "The remaining notes are on the crystal's structure and ground state.", "In a crystal of molecules, the gap in r²SCAN+rVV10 was typically 35 to 45% narrower than by G₀W₀ in our tests."], "caution": "Some of these results are doubtful; see the notes after them.", "structure": {"cell": {"a": 7.991, "b": 8.414, "c": 9.478, "alpha": 83.86, "beta": 65.37, "gamma": 62.99}, "sites": [["Pd", "1a", 0, 0, 0], ["Pd", "1g", 0, 0.5, 0.5], ["C", "2i", 0.1626, 0.1263, 0.3859], ["C", "2i", 0.1978, 0.6204, 0.0421], ["C", "2i", 0.2094, 0.5042, 0.7865], ["C", "2i", 0.2547, 0.9409, 0.3859], ["C", "2i", 0.2765, 0.4367, 0.0119], ["C", "2i", 0.2867, 0.9909, 0.6123], ["C", "2i", 0.2814, 0.3763, 0.8801], ["C", "2i", 0.3184, 0.8703, 0.5028], ["N", "2i", 0.1259, 0.7344, 0.9485], ["N", "2i", 0.1354, 0.232, 0.4968], ["N", "2i", 0.1318, 0.6794, 0.8204], ["N", "2i", 0.1967, 0.1678, 0.6098], ["H", "2i", 0.106, 0.1914, 0.2988], ["H", "2i", 0.1896, 0.6787, 0.1424], ["H", "2i", 0.2116, 0.467, 0.6793], ["H", "2i", 0.273, 0.8581, 0.2954], ["H", "2i", 0.3329, 0.3469, 0.0902], ["H", "2i", 0.3358, 0.9457, 0.7065], ["H", "2i", 0.3364, 0.2351, 0.8514], ["H", "2i", 0.3905, 0.7275, 0.5112], ["Cl", "2i", 0.3046, 0.9631, 0.0003], ["Cl", "2i", 0.3235, 0.4886, 0.3625]], "relaxed_in": "r²SCAN+rVV10", "starting_structure": "a measured one from the Crystallography Open Database"}, "values": {"sites": {"Pd1": {"Vzz_1e21_V_per_m2": null}, "Pd2": {"Vzz_1e21_V_per_m2": null}, "C1": {"Vzz_1e21_V_per_m2": 3.2, "asymmetry": 0.98}, "C2": {"Vzz_1e21_V_per_m2": 3.18, "asymmetry": 0.97}, "C3": {"Vzz_1e21_V_per_m2": 3.36, "asymmetry": 0.69}, "C4": {"Vzz_1e21_V_per_m2": 3.97, "asymmetry": 0.15}, "C5": {"Vzz_1e21_V_per_m2": 4.05, "asymmetry": 0.16}, "C6": {"Vzz_1e21_V_per_m2": 3.46, "asymmetry": 0.7}, "C7": {"Vzz_1e21_V_per_m2": 4.13, "asymmetry": 0.08}, "C8": {"Vzz_1e21_V_per_m2": 4.21, "asymmetry": 0.11}, "N1": {"Vzz_1e21_V_per_m2": -5.57, "asymmetry": 0.4, "isotope": "14N", "quadrupole_coupling_size_MHz": 2.75, "highest_NQR_line_MHz": 2.34}, "N2": {"Vzz_1e21_V_per_m2": -5.6, "asymmetry": 0.4, "isotope": "14N", "quadrupole_coupling_size_MHz": 2.77, "highest_NQR_line_MHz": 2.35}, "N3": {"Vzz_1e21_V_per_m2": -11.1, "asymmetry": 0.1, "isotope": "14N", "quadrupole_coupling_size_MHz": 5.47, "highest_NQR_line_MHz": 4.24}, "N4": {"Vzz_1e21_V_per_m2": -11.0, "asymmetry": 0.11, "isotope": "14N", "quadrupole_coupling_size_MHz": 5.45, "highest_NQR_line_MHz": 4.23}, "H1": {"Vzz_1e21_V_per_m2": 2.67, "asymmetry": 0.07, "isotope": "2H", "quadrupole_coupling_size_MHz": 0.184, "highest_NQR_line_MHz": 0.142}, "H2": {"Vzz_1e21_V_per_m2": 2.81, "asymmetry": 0.07, "isotope": "2H", "quadrupole_coupling_size_MHz": 0.194, "highest_NQR_line_MHz": 0.149}, "H3": {"Vzz_1e21_V_per_m2": 2.72, "asymmetry": 0.07, "isotope": "2H", "quadrupole_coupling_size_MHz": 0.188, "highest_NQR_line_MHz": 0.144}, "H4": {"Vzz_1e21_V_per_m2": 2.8, "asymmetry": 0.03, "isotope": "2H", "quadrupole_coupling_size_MHz": 0.194, "highest_NQR_line_MHz": 0.147}, "H5": {"Vzz_1e21_V_per_m2": 2.78, "asymmetry": 0.03, "isotope": "2H", "quadrupole_coupling_size_MHz": 0.192, "highest_NQR_line_MHz": 0.145}, "H6": {"Vzz_1e21_V_per_m2": 2.68, "asymmetry": 0.06, "isotope": "2H", "quadrupole_coupling_size_MHz": 0.185, "highest_NQR_line_MHz": 0.141}, "H7": {"Vzz_1e21_V_per_m2": 2.77, "asymmetry": 0.02, "isotope": "2H", "quadrupole_coupling_size_MHz": 0.192, "highest_NQR_line_MHz": 0.145}, "H8": {"Vzz_1e21_V_per_m2": 2.78, "asymmetry": 0.03, "isotope": "2H", "quadrupole_coupling_size_MHz": 0.192, "highest_NQR_line_MHz": 0.146}, "Cl1": {"Vzz_1e21_V_per_m2": 18.2, "asymmetry": 0.2, "Vzz_axis": "towards a neighbouring Pd", "isotope": "35Cl", "quadrupole_coupling_size_MHz": 36.0, "highest_NQR_line_MHz": 18.1}, "Cl2": {"Vzz_1e21_V_per_m2": 18.5, "asymmetry": 0.12, "Vzz_axis": "towards a neighbouring Pd", "isotope": "35Cl", "quadrupole_coupling_size_MHz": 36.5, "highest_NQR_line_MHz": 18.3}}}, "ground_state": {"method": "r²SCAN+rVV10", "program": "dft", "energy_above_hull_meV_per_atom": 332, "magnetic_order": "none"}, "notes_on_the_results": {"notes": ["In 10²¹ V/m², Vzz comes out as −8.87 (asymmetry 0.24) at Pd1 and −8.7 (asymmetry 0.34) at Pd2. That isn't given as a value, since it's what is left of large parts that cancel, on which our codes have disagreed.", "By Löwdin's projections, Cl1's p orbital along the axis of Vzz holds 1.64 electrons, and the two across it 1.95 each on average; Cl2's p orbital along the axis of Vzz holds 1.65 electrons, and the two across it 1.96 each on average. These counts move charge from anions to cations, so they compare only between sites with like neighbours, and to about 0.03 electron. In our tests such counts followed large changes of a gradient, but not always those of about 10%.", "Where the asymmetry is near 1, Vzz's sign and axis say little."]}, "run_times": {"this_property": ["r²SCAN+rVV10 single point with electric field gradients (46 atoms, 80 k-points): 28 s on 16 vCPUs (AMD EPYC).", "r²SCAN+rVV10 single point (46 atoms, 80 k-points): 35 s on 16 vCPUs (AMD EPYC).", "Together these used 17 vCPU-minutes."]}}